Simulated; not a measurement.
{"formula": "HfZrO4", "space_group": "P2_1/c", "property": "Seebeck coefficient against doping and temperature", "of": {"carriers": "electrons"}, "method": {"name": "Boltzmann equation at a constant relaxation time, on r²SCAN's bands with spin–orbit coupling", "program": "The DFT code and BoltzTraP2 26.3.1", "known_error": "In our only tests with gaps over 1 eV in r²SCAN, on three oxides and TiCoSb, whose gaps reach 2.2 eV, it fell short of all 14 measured coefficients, typically by a third."}, "notes": ["BoltzTraP2 interpolated the bands from 287 k-points that symmetry leaves distinct, and misses further points near the edges by about 1 meV.", "Each mass is that of one parabolic band with as many electrons and the same conductivity or Seebeck coefficient.", "The values without an axis are for grains of all orientations side by side. In so low a symmetry the axes are the conductivity's principal ones, which are found anew at each doping and temperature.", "While one sign of carrier conducts, the coefficient depends on how the relaxation time changes with energy, and not on its length. The second set of values has scattering in proportion to the density of states, which in doped crystals missed measurements by more, nearly always falling short, and sometimes had the wrong sign.", "Doping only moves the Fermi level in the static crystal's bands, which is crude at 10²¹ per cm³. Phonon drag and polarons are left out, and whether the crystal can be so doped or so heated isn't calculated.", "The remaining notes are on the crystal's structure and ground state.", "The gap in r²SCAN is typically 20 to 30% too narrow, by our tests."], "caution": "Some of these results are doubtful; see the notes after them.", "values": {"net_doping_per_cm3": [1e+18, 1e+19, 1e+20, 1e+21], "seebeck_coefficient_microvolt_per_K": {"300 K": [-601, -407, -234, -115], "600 K": [-756, -558, -364, -193], "900 K": [-824, -626, -429, -240]}, "seebeck_coefficient_with_scattering_by_density_of_states_microvolt_per_K": {"300 K": [-457, -265, -110, -43], "600 K": [-615, -418, -231, -99], "900 K": [-708, -510, -317, -153]}, "seebeck_coefficient_by_axis_microvolt_per_K": {"best conducting": {"300 K": [-609, -415, -241, -117], "600 K": [-759, -562, -367, -193], "900 K": [-826, -628, -431, -242]}, "second": {"300 K": [-592, -398, -228, -116], "600 K": [-754, -556, -363, -194], "900 K": [-823, -624, -428, -239]}, "third": {"300 K": [-600, -405, -230, -111], "600 K": [-752, -554, -360, -191], "900 K": [-821, -623, -426, -239]}}, "conductivity_over_relaxation_time_1e18_per_ohm_m_s": {"300 K": [0.026, 0.26, 2.5, 22], "600 K": [0.022, 0.22, 2.2, 21], "900 K": [0.02, 0.2, 2.0, 19]}, "conductivity_over_relaxation_time_by_axis_1e18_per_ohm_m_s": {"best conducting": {"300 K": [0.031, 0.31, 3.0, 29], "600 K": [0.028, 0.28, 2.8, 27], "900 K": [0.026, 0.26, 2.5, 25]}, "second": {"300 K": [0.024, 0.24, 2.2, 19], "600 K": [0.02, 0.2, 1.9, 18], "900 K": [0.018, 0.18, 1.8, 17]}, "third": {"300 K": [0.023, 0.23, 2.2, 19], "600 K": [0.019, 0.19, 1.9, 18], "900 K": [0.017, 0.17, 1.7, 16]}}, "fermi_level_above_the_conduction_band_bottom_eV": {"300 K": [-0.1, -0.04, 0.03, 0.14], "600 K": [-0.28, -0.16, -0.04, 0.1], "900 K": [-0.5, -0.32, -0.14, 0.05]}, "conductivity_mass_in_electron_masses": {"300 K": [1.1, 1.1, 1.1, 1.3], "600 K": [1.3, 1.3, 1.3, 1.4], "900 K": [1.4, 1.4, 1.4, 1.5]}, "seebeck_mass_in_electron_masses": {"300 K": [2.3, 2.4, 2.8, 4.3], "600 K": [3.8, 3.8, 3.9, 4.5], "900 K": [4.3, 4.3, 4.3, 4.5]}, "highest_power_factor_over_relaxation_time_1e10_W_per_m_K2_s": {"300 K": 29, "600 K": 77, "900 K": 110}, "doping_at_that_power_factor_per_cm3": {"300 K": 1e+21, "600 K": 1e+21, "900 K": 1e+21}, "seebeck_coefficient_at_that_power_factor_microvolt_per_K": {"300 K": -115, "600 K": -193, "900 K": -240}, "gap_of_these_bands_eV": 4.26}, "structure": {"cell": {"a": 5.834, "b": 4.853, "c": 5.833, "beta": 112.55}, "sites": [["Hf", "2a", 0, 0, 0], ["Zr", "2d", 0.5, 0, 0.5], ["O", "4e", 0.151, 0.1963, 0.3452], ["O", "4e", 0.3456, 0.6929, 0.6507]], "relaxed_in": "r²SCAN", "starting_structure": "a calculated one from the Materials Project"}, "ground_state": {"method": "r²SCAN", "program": "dft", "energy_above_hull_meV_per_atom": 52, "magnetic_order": "none"}, "notes_on_the_results": {"notes": ["The bands have a gap of 4.26 eV, against a gap of 4.28 eV without spin–orbit coupling.", "Within 0.3 eV of their bottom, the conduction bands have minima at Γ (one valley), at the zone-boundary point k = (0.5, 0.5, −0.5) (one valley, 0.03 eV higher), at Γ (one valley, 0.03 eV higher), at the zone-boundary point k = (0.5, 0.5, −0.5) (one valley, 0.06 eV higher) and further off at other points. Here k is in the reciprocal axes of the conventional cell. Valleys with a barrier of under 15 meV between them count as one.", "The highest power factor is sought among the dopings of 10¹⁷ to 10²¹ per cm³ that give the coefficient the carriers' own sign, and leave the Fermi level within 0.5 eV of the gap. At 300, 600 and 900 K it is still rising at one of those limits.", "The remaining notes are on the crystal's structure and ground state.", "Another structure of this formula, one from the Materials Project in space group I4_1md, lies 14 meV per atom below the crystal."]}, "run_times": {"this_property": ["r²SCAN+SOC single point with band energies, 3 runs (12 atoms, 64 k-points): from 11 s (bands at 10 k-points) to 40 s (bands at 227 k-points) on 16 vCPUs (AMD EPYC), summing to 68 s.", "BoltzTraP2, band interpolation and Boltzmann transport (12 atoms, 13 bands, 287 irreducible k-points): 10 s on 4 vCPUs (AMD EPYC).", "BoltzTraP2, band interpolation and search for valleys (12 atoms, 13 bands, 287 irreducible k-points): 5 s on 4 vCPUs (AMD EPYC).", "Together these used 19 vCPU-minutes."]}}